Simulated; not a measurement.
{"fragment": "CH3C(O)2CHC(CH3)O", "formula": "C5H7O3", "face": "Ru(0001)", "about": "Part of a network of reactions for the thermal atomic layer deposition of Ru on itself. The slab was cut from the crystal at rev-vdW-DF2's lattice (a = 2.711, c = 4.276 Å), and is 6.4 Å thick, with its lowest 50% of atoms held. In rev-vdW-DF2's tests of this slab with Cl, CO and an adatom, a finer k-mesh than the energies' moved an energy of adsorption by up to 0.01 eV (0.5%), a wider cell (where the site was the same) by 0.01 eV (0.6%), and more held layers by 0.07 eV (3.3%), where the percentages are of those energies' mean size.", "method": "Plane-wave PAW DFT. rev-vdW-DF2 made the structures and vibrations, from starts that learned potentials proposed, and r²SCAN+rVV10, optB88-vdW and RPBE are single points on those structures. optB88-vdW is close kin to rev-vdW-DF2, so their agreement shows little, and RPBE has no dispersion, so it binds large fragments too weakly. A star marks what is adsorbed. Each fragment is alone in its cell on a clean face, where a film that grows is crowded and rough. Energies are electronic, with no zero-point energy unless they say so. The slab is Ru64, with its lowest 32 atoms held, in a cell of 1.02 nm² by 25 Å, with a dipole correction. Its k-mesh is 2×2 shifted for structures and 3×3 shifted for energies, which are extrapolated from a Gaussian smearing of 0.2 eV. Each energy had a search for lower electronic states. rev-vdW-DF2's also tested for a magnet, and the other methods have spin only where it found one. Free molecules and solids were relaxed in rev-vdW-DF2 too, in cells and meshes of their own, and each method has one cutoff for them and the slab. Atoms count as bonded within 1.22 times the sum of their covalent radii plus 0.1 Å, and hollows of different stacking aren't told apart. Wavenumbers are with the slab held still, so by the reduced mass the stretch of a bond to one of its atoms is too low, by up to about half where that atom is much the lighter.", "search": "The learned potential PET-MAD relaxed 64 starts, which were made by docking it at random sites. It then tried 32 changes to the lowest. Another learned potential relaxed 96 more starts. DFT relaxed 5 of the proposed structures.", "known_errors": ["Against 9 binding energies of H, O and small molecules on Ru, Rh and Ir, derived from measurements, the mean absolute error was 0.33 eV (29% of the mean size) in rev-vdW-DF2, 0.49 (43%) in r²SCAN+rVV10, 0.33 (29%) in optB88-vdW and 0.29 (25%) in RPBE. In rev-vdW-DF2, all of them were too strong. RPBE's error is mostly that of NH₃ and two alkanes, which it binds too weakly or not at all. In rev-vdW-DF2, 7 differences between them of over 0.2 eV (0.61 on average) were 25% off, and 100% had the right sign. So rev-vdW-DF2 missed our pass mark (0.2 eV and 25%, with differences under 50% off and 85% right in sign). Trends between faces are barely tested. No measured case had a halogen, a precursor or a large ligand, or was on Mo or a compound.", "A random 75 early fragments were searched again, about three times as hard and from another seed. In rev-vdW-DF2 that found a state over 0.1 eV lower (3% of a mean formation energy) in 6 of them, by at most 0.8 eV. The larger ones among them had had about 50 to 65 starts on PET-MAD, where later ones have 112."], "first_starts_that_became_something_else_on_PET-MAD": {"acac* + O*": 21, "cyclo[C(CH3)(O)CH(C(CH3)(O))O]*": 2, "cyclo[C(CH3)(CHC(CH3)(O))OO]*": 1, "cyclo[C(CH3)(O)CHC(CH3)(O)O]*": 1}, "formation_energy_eV": {"reaction": "5 CH4(g) + 3 H2O(g) → CH3C(O)2CHC(CH3)O* + 9.5 H2(g)", "rev-vdW-DF2": 4.09, "r²SCAN+rVV10": 4.42, "optB88-vdW": 3.96, "RPBE": 7.04, "range": "3.08 eV, 63% of their mean size (0.46 eV without RPBE)", "signs": "agree"}, "in_rev-vdW-DF2": {"bonded": "O to 1 Ru (×3); C to 1 Ru", "bonds_to_the_slab_Å": {"O6–Ru(s)": [2.05], "C7–Ru(s)": [2.19], "O14–Ru(s)": [1.97], "O15–Ru(s)": [1.95]}, "own_bonds_Å": {"C1–C5": 1.51, "C5–O6": 1.31, "C5–C7": 1.44, "C7–C9": 1.54, "C9–C10": 1.53, "C9–O14": 1.42, "C9–O15": 1.41}, "bader_charge_e": -1.29, "bader_charges_e": {"C1": -0.03, "C5": 0.64, "O6": -1.05, "C7": -0.14, "C9": 0.98, "C10": 0.03, "O14": -0.94, "O15": -0.95}, "work_function_eV": {"clean": 5.3, "with_it": 4.69}, "d_band_centre_of_the_bonded_atoms_when_clean_eV": -1.46, "largest_move_of_a_slab_atom_Å": 0.05, "wavenumbers_cm-1": "92 110 124 161 191 206 228 234 287 328 338 352 372 480 493 550 571 600 644 768 796 861 886 904 954 971 1044 1066 1114 1142 1289 1316 1337 1350 1365 1424 1429 1456 2487 2932 2956 3010 3034 3037 3047", "poses_and_their_eV_above_it_on_the_structures_mesh": [["O to 1 Ru (×3); C to 1 Ru", 0.0], ["O to 1 Ru (×3); C to 1 Ru", 0.02], ["O to 1 Ru (×2); C to 1 Ru; O to 2 Ru", 0.13], ["C to 1 Ru (×2); O to 2 Ru (×2); O to 1 Ru", 0.22], ["C to 1 Ru (×2); O to 1 Ru (×3)", 0.25]], "structure_Å": "C1 0.00 0.00 2.68; H2 0.23 1.06 2.85; H3 -0.39 -0.46 3.60; H4 -0.92 -0.08 2.01; C5 1.18 -0.82 2.21; O6 0.94 -2.10 2.07; C7 2.48 -0.22 2.19; H8 2.51 0.79 2.63; C9 3.79 -0.99 2.50; C10 4.00 -1.15 4.00; H11 3.18 -1.74 4.43; H12 4.04 -0.16 4.49; H13 4.95 -1.68 4.17; O14 4.86 -0.22 1.97; O15 3.78 -2.27 1.92; Ru(s) 0.83 -2.33 0.03; Ru(s) 2.19 0.04 0.03; Ru(s) 4.89 0.03 0.02; Ru(s) 3.55 -2.33 -0.02"}, "run_times": ["a search for a fragment's poses with the learned potential PET-MAD (79 atoms): 256 s on 16 vCPUs (AMD EPYC).", "relaxations with a learned potential, and not DFT (79 atoms): 15 s on one shared H100.", "rev-vdW-DF2 relaxation of a slab, 6 runs (64 to 79 atoms): 29 to 130 s each on 16 vCPUs (AMD EPYC).", "rev-vdW-DF2 single point on a slab, with a search for lower electronic states, 3 runs (64 to 79 atoms): 18 to 319 s each on 16 vCPUs (AMD EPYC).", "r²SCAN+rVV10 single point on a slab, with a search for lower electronic states, 2 runs (64 to 79 atoms): 115 to 147 s each on 16 vCPUs (AMD EPYC).", "optB88-vdW single point on a slab, with a search for lower electronic states, 2 runs (64 to 79 atoms): 35 to 81 s each on 16 vCPUs (AMD EPYC).", "RPBE single point on a slab, with a search for lower electronic states, 2 runs (64 to 79 atoms): 31 to 42 s each on 16 vCPUs (AMD EPYC).", "rev-vdW-DF2 force constants of an adsorbate by finite differences in the DFT code, 3 runs (79 atoms): 379 to 486 s each on 16 vCPUs (AMD EPYC)."]}